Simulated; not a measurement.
{"formula": "Sr2Eu(AsO4)2", "space_group": "R-3m", "property": "optical response and colour of a metal", "method": {"name": "r²SCAN", "program": "dft", "known_error": "In our tests on 21 metals, its reflectance near 633 nm missed the measured one by 4 percentage points in the median, but by 19 to 28 in copper, TiN and AuAl₂, and in an earlier test by 38 in VN."}, "notes": ["The spectrum is that of independent particles, without local fields or spin–orbit coupling. The free electrons' damping isn't calculated, but taken as 0.1 eV. The transitions between bands are smeared by 0.1 eV, and their lifetimes, which would smooth peaks and dips, are left out.", "A reflectance is a flat surface's at normal incidence, and the colour is that of its mirror reflection in daylight. They and ε are means over polarisations. The film is free-standing and has that mean ε, and the sunlight is AM1.5G. The sphere is far smaller than the wavelength, and a value for a range is a mean over photon energy.", "These are the figures of the magnetic order that is given, and can change much with that order. The plasma energy and colour can be far off if the moments are false. r²SCAN misplaces the f levels of Eu, so the transitions from or to them are unreliable.", "The remaining notes are on the crystal's structure and ground state.", "r²SCAN can make the volume of a compound of divalent Eu 5% too small.", "r²SCAN can choose the wrong magnetic order in a metal."], "caution": "Some of these results are doubtful; see the notes after them.", "structure": {"cell": {"a": 5.588, "c": 20.066}, "sites": [["Sr", "6c", 0, 0, 0.2034], ["Eu", "3a", 0, 0, 0], ["As", "6c", 0, 0, 0.4062], ["O", "6c", 0, 0, 0.3226], ["O", "18h", 0.165, 0.835, 0.5656]], "relaxed_in": "r²SCAN", "starting_structure": "a calculated one, made by putting other elements into a structure from the Materials Project or the Crystallography Open Database and relaxing it with the learned potential PET-OMat"}, "values": {"unscreened_plasma_energy_of_free_electrons_eV": null, "polarisation_of_plasmon_and_onset": "none, as they are those of the mean ε", "lowest_plasmon_eV": null, "interband_onset_eV": 6.44, "reflectance_percent": {"450 nm": 10, "550 nm": 10, "633 nm": 9, "650 nm": 9}, "permittivity_at_633_nm": {"ε1": 3.5, "ε2": 0.32}, "interband_ε2": {"0.5 eV": 0.03, "0.75 eV": 0.02, "1 eV": 0.02, "1.25 eV": 0.04, "1.5 eV": 0.17, "2 eV": 0.27, "3 eV": 0.44, "5 eV": 0.1}, "colour_CIELAB": {"L*": 38, "a*": -2, "b*": 0, "C*": 2}, "sunlight_absorbed_by_an_opaque_piece_percent": 90, "daylight_through_a_10_nm_film_percent": 95, "width_of_hyperbolic_range_eV": 0.0, "absorption_of_a_small_sphere_in_water_um2_per_um3": {"400 to 700 nm": 2.0, "700 to 1350 nm": 0.45}, "mean_interband_ε2_from_800_to_2500_nm": 0.05}, "ground_state": {"method": "r²SCAN", "program": "dft", "energy_above_hull_meV_per_atom": 33, "magnetic_order": "ferromagnetic", "kind_of_order_is_decided_in_this_method": false}, "notes_on_the_results": {"notes": ["In this method it is a semimetal, whose few free carriers depend on how the Fermi level is smeared. Their plasma energy comes out about 0.3 eV, which is too rough to count as a value, and the plasmon gets none either.", "Up to 8 eV, the mean ε₂ of the transitions between bands has local peaks of 0.51 at 1.8 eV and 0.48 at 2.8 eV. It first reaches 1 at 6.44 eV.", "Between 0.5 and 5 eV, a small sphere of it in water absorbs with its most prominent peak at 2.92 eV, where its cross-section for each volume is 2.9 μm² per μm³ and ε is 3.5 + 0.49i. The sphere's plasmon needs ε₁ near −3.5 and a small ε₂.", "The remaining notes are on the crystal's structure and ground state.", "The magnetic order is undecided, since the lowest states are too close to rank with confidence.", "r²SCAN puts europium's filled 4f states too high, which often closes a gap, and then makes its magnetic order unreliable. In that functional the crystal's electrons nearly fill whole bands, so the real one may well be a semiconductor."]}, "run_times": {"this_property": ["r²SCAN single point with independent-particle optics (13 atoms, 675 k-points, 141 bands, k·p interpolation between the k-points, spin-polarised): 39 s on 16 vCPUs (AMD EPYC)."]}}